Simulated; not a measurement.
{"step": "Ga• + HF → Ga–F + H", "site": "a dangling bond on Ga, backed by three As", "place": "0.8 Å into the In₀.₅Ga₀.₅As from interface 2, the lower (110) face of In₀.₅Ga₀.₅As under Al₂O₃", "stack": "Al₂O₃ on In₀.₅Ga₀.₅As(110)", "series": ["a molecule that passivates one dangling bond and frees an H atom (at H118, a dangling bond on Ga, backed by three As) in a stack of Al₂O₃ on In₀.₅Ga₀.₅As(110), by the molecule", "the step X• + HF → X–F + H (X is the site's own atom), at the dangling bonds in a stack of Al₂O₃ on In₀.₅Ga₀.₅As(110)"], "model": "The clean cell has 262 atoms and is 11.8 × 12.5 Å in the plane. It repeats 18 Å of In₀.₅Ga₀.₅As and 12 Å of amorphous Al₂O₃, with no vacuum. The cell is a periodic stack of 18 Å of In₀.₅Ga₀.₅As(110), at its own r²SCAN lattice in the plane, and 12 Å of amorphous Al₂O₃, of about 3.2 g/cm³. The alloy is ordered, with In and Ga in alternate (110) planes, and Ga in the outer ones. The channel's two faces have 8 Ga–O, 4 As–Al, 2 Ga–H and 2 As–H bonds. The film has just enough oxygen to close every shell. The learned potentials NEP89 and PET-MAD melted the film and cooled it over about 110 ps, with restraints that kept the faces' chosen bonds, the layers and a small dipole, and kept it from crystallising. It was chosen from several such quenches for a clean gap and a weak field in the channel, in r²SCAN. r²SCAN made and undid 12 defects in it, to let it settle, and relaxed its atoms and its period. A real interface has many local structures, and this is only one model. Its faces' As was allowed to bond to the film's metal but not to O, which sets a large dipole. Six As and two Ga atoms there are threefold. In HSE06 the film's bands, and probably its defects' levels with them, lie 1.5 eV lower against the channel than on a cation-terminated (001) face, and the barrier for electrons is 1.2 eV in place of 2.8. Measured barriers are nearer the latter.", "method": "Plane-wave PAW DFT in our DFT code, with waves that fade out about a cutoff of 510 eV and end at 561, the one k-point (¼, ¼, ¼) and 0.01 eV of Gaussian smearing. A model of springs sketched routes for this step, with its possible partners and the sides from which they meet. A learned potential followed those, and proposed 3 routes. The meta-GGA r²SCAN took a single point at each one's top, and relaxed the ends of each, with all atoms free in a fixed lattice. It ran a climbing-image nudged elastic band of five inner images on 1 of them. The screened hybrid HSE06 then relaxed that route's ends and band again. The values in the double range-separated hybrid HISS and the long-range corrected hybrid LC-ωPBE are single points on HSE06's structures. The values in r²SCAN+rVV10 and the GGA RPBE are single points on r²SCAN's structures. The periodic images of each stage's fitted dipole are removed by this study's own model of layered dielectrics. Every functional's start, top and end were solved with a search for lower electronic states. This is one step at one site of one model, and another mechanism can be lower. The energies have no vibrations, tunnelling or temperature.", "known_errors": "Against 10 measured activation energies of H₂'s reaction with dangling bonds and of the H's loss, with zero-point terms, HSE06 was 0.35 eV off on average (16% of their size). That missed our marks, but beat predicting no change between like cases. The others' mean misses were: HISS 0.36 eV (17%), r²SCAN 0.39 eV (18%). At the Si and Ge of a channel, its barriers counted from H₂ in the gas were on average 0.33 eV too low (21%), and its energies to free an H atom 0.48 eV too high (18%). Some of the measured barriers count from H₂ dissolved in the oxide, which could move that first error by 0.1 eV (6%) either way. Those are all in Si, SiGe, SiC or SiO₂, and no other material's, passivant's or step's energy was checked. In 162 cases drawn at random, a wider search from another seed found a top over 0.1 eV lower in r²SCAN for 11, by up to 1.05 eV (65% of its barrier). In 124 cases, VASP's r²SCAN barrier on the same structures differed by 0.01 eV on average (0.9%). A site alone was relaxed once from the clean stack's structure, with no search for lower forms. ", "notes": ["In HSE06 and r²SCAN the H that is given off ends bonded to As12, and not as a free atom.", "In HSE06, HISS, LC-ωPBE, r²SCAN, r²SCAN+rVV10 and RPBE the start has spin or a change of bonds elsewhere in the stack. Its energy then depends on this thin cell, so no barrier or reaction energy uses it.", "In HSE06, HISS, LC-ωPBE, r²SCAN, r²SCAN+rVV10 and RPBE the top has spin or a change of bonds elsewhere in the stack. Its energy then depends on this thin cell, so no barrier or reaction energy uses it.", "In HSE06, HISS, LC-ωPBE, r²SCAN, r²SCAN+rVV10 and RPBE the end has spin or a change of bonds elsewhere in the stack. Its energy then depends on this thin cell, so no barrier or reaction energy uses it."], "conventions": "The reaction energy is the end's less the start's. Each is this route's own local minimum, with the reactants or the products side by side, and their lowest form can lie well under it. Atoms keep their numbers in the clean stack, but for added ones and the site's own H, which follow those, and z runs across the layers. Each near atom is given in one periodic image, so a bond may cross the cell's edge. An IAO charge is an atom's charge in our DFT code's intrinsic atomic orbitals.", "bonds_in_HSE06": {"broken": ["F263–H264"], "formed": ["Ga5–F263", "As12–H264"]}, "reaction_energy_between_the_separated_parts_eV": {"HSE06": 0.69, "HISS": 0.56, "LC-ωPBE": 0.35, "r²SCAN": 0.57, "r²SCAN+rVV10": 0.49, "RPBE": 0.94}, "paths": {"HSE06": {"distance_along_it_angstrom": [0.0, 0.52, 0.89, 1.38, 2.0, 2.67, 3.21], "uncorrected_energy_eV": [0.0, 0.02, 0.09, 0.51, 0.04, -0.22, -0.26], "lengths_angstrom": {"Ga5–F263": [2.7, 2.52, 2.37, 2.01, 1.83, 1.82, 1.82], "As12–H264": [2.3, 2.25, 2.12, 1.72, 1.52, 1.51, 1.51], "F263–H264": [0.95, 0.95, 0.97, 1.33, 2.1, 2.8, 3.2]}}, "r²SCAN": {"distance_along_it_angstrom": [0.0, 0.49, 0.94, 1.39, 1.97, 2.63, 3.22], "uncorrected_energy_eV": [0.0, 0.01, 0.08, 0.4, -0.01, -0.28, -0.34], "lengths_angstrom": {"Ga5–F263": [2.71, 2.51, 2.34, 2.02, 1.84, 1.82, 1.82], "As12–H264": [2.3, 2.27, 2.1, 1.72, 1.52, 1.51, 1.51], "F263–H264": [0.96, 0.96, 0.99, 1.33, 2.04, 2.72, 3.2]}}}, "hydrogen's_vibrations_in_r²SCAN": {"moving_atoms_with_all_others_held": ["H264"], "harmonic_modes_per_cm": {"start": [490, 636, 3195], "top": ["808i", 831, 978], "end": [502, 554, 2182]}, "zero_point_energy_to_add_eV": {"barrier": {"H": -0.156, "D": -0.11}, "reverse_barrier": {"H": -0.089, "D": -0.063}, "reaction_energy": {"H": -0.067, "D": -0.047}}}, "electrons_in_HSE06": {"gap of In₀.₅Ga₀.₅As, eV": 0.52, "start": {"iao_charges": {"F263": -0.45, "H264": 0.44, "Ga5": 0.27}, "hirshfeld_spins": {"Ga8": 0.34, "As7": 0.11, "As20": 0.09, "O170": 0.06}}, "top": {"iao_charges": {"F263": -0.5, "H264": 0.24, "Ga5": 0.38}, "hirshfeld_spins": {"Ga8": 0.34, "As7": 0.1, "As20": 0.1, "Al253": 0.06}}, "end": {"iao_charges": {"F263": -0.57, "H264": 0.04, "Ga5": 0.46}, "hirshfeld_spins": {"Ga8": 0.34, "As7": 0.11, "As20": 0.1, "O170": 0.06}}}, "ends_in_HSE06": {"start": [{"atom": "F263", "bonds_angstrom": {"H264": 0.95}}, {"atom": "H264", "bonds_angstrom": {"F263": 0.95}}, {"atom": "Ga5", "bonds_angstrom": {"As17": 2.434, "As6": 2.461, "As1": 2.484}, "bond_angles_degrees": [114.0, 120.4, 123.2]}], "end": [{"atom": "F263", "bonds_angstrom": {"Ga5": 1.817}}, {"atom": "H264", "bonds_angstrom": {"As12": 1.508}}, {"atom": "Ga5", "bonds_angstrom": {"F263": 1.817, "As17": 2.484, "As6": 2.505, "As1": 2.524}, "bond_angles_degrees": [101.6, 102.0, 108.5, 111.6, 113.3, 118.2]}]}, "near_atoms_in_HSE06_angstrom": {"start": {"H264": [-0.48, -0.06, -0.38], "F263": [-1.25, -0.57, -0.6], "As12": [1.49, 0.72, 0.52], "In21": [0.22, 0.69, 2.81], "Ga5": [-3.08, -1.35, 1.22], "O117": [-1.58, 2.13, -1.71], "Ga11": [2.97, -1.16, 0.9], "As17": [-1.4, -1.37, 2.98], "O202": [-0.98, -2.12, -3.1], "Al257": [-2.56, 1.07, -2.64], "Ga10": [3.06, 2.55, 0.9], "O146": [0.79, 2.34, -3.25], "Al149": [-0.57, 3.29, -2.48], "O122": [4.13, -0.85, -0.81], "As6": [-4.27, 0.69, 0.53], "O195": [-1.49, 0.63, -4.01], "Al221": [0.58, -4.1, -1.32], "O209": [3.11, 0.9, -2.91], "O233": [-3.43, -0.52, -2.69], "Al179": [4.32, 0.78, -1.56], "Al255": [-2.56, -1.86, -3.52], "O121": [4.23, 2.34, -0.73], "As1": [-4.19, -3.46, 0.51], "Ga27": [-2.78, -1.4, 5.03], "In15": [-5.69, 0.66, 2.78], "In18": [-5.67, -3.45, 2.74]}, "top, those over 0.1 Å from the start": {"H264": [0.0, 0.0, 0.0], "F263": [-1.13, -0.68, -0.16], "As12": [1.45, 0.62, 0.68], "In21": [0.19, 0.69, 2.98], "Ga5": [-2.7, -1.19, 0.99], "As6": [-4.18, 0.74, 0.47], "As1": [-4.0, -3.33, 0.43], "In15": [-5.63, 0.66, 2.69], "In18": [-5.55, -3.41, 2.62]}, "end, those over 0.1 Å from the start": {"H264": [0.93, 0.7, -0.41], "F263": [-1.66, -1.19, -0.43], "As12": [1.68, 0.73, 0.89], "In21": [0.01, 0.65, 2.96], "Ga5": [-2.91, -1.35, 0.87], "Ga11": [3.06, -1.29, 0.91], "As17": [-1.5, -1.43, 2.92], "Ga10": [3.18, 2.67, 0.91]}}, "run_times": ["r²SCAN relaxation in our DFT code (262 atoms): 150 s on 16 vCPUs (AMD EPYC).", "r²SCAN single point with a search for lower states in our DFT code, 6 runs (261 to 263 atoms): 126 to 463 s each on 32 vCPUs (AMD EPYC, Intel Xeon).", "sketches of the reaction's routes from a model of springs: 4 s on 2 vCPUs (AMD EPYC).", "searches for saddles and their ends with a learned potential, and not DFT (263 atoms): 67 s on one shared H100.", "r²SCAN single point in our DFT code, 3 runs (263 atoms): 162 to 193 s each on 32 vCPUs (Intel Xeon).", "r²SCAN relaxation of a reaction's end in our DFT code, 7 runs (261 to 263 atoms): 199 to 825 s each on 32 vCPUs (AMD EPYC, AMD EPYC 9755, Intel Xeon).", "r²SCAN elastic band in our DFT code (263 atoms): 1,472 s on 32 vCPUs (AMD EPYC).", "r²SCAN relaxation of a reaction's end in our DFT code (262 atoms): 218 s on 16 vCPUs (Intel Xeon).", "HSE06 relaxation in our DFT code (262 atoms): 30 s on one H200.", "HSE06 single point with a search for lower states in our DFT code (262 atoms): 59 s on one H200.", "HSE06 relaxation of a reaction's end in our DFT code, 2 runs (263 atoms): 583 to 2,094 s each on 32 vCPUs (AMD EPYC, Intel Xeon).", "HSE06 elastic band in our DFT code (263 atoms): 272 s on one H100.", "HSE06 single point with a search for lower states in our DFT code, 4 runs (261 to 263 atoms): 56 to 62 s each on one H100.", "HSE06 single point with a search for lower states in our DFT code (263 atoms): 891 s on 60 vCPUs (AMD EPYC).", "HSE06 relaxation of a reaction's end in our DFT code, 2 runs (261 to 262 atoms): 24 to 38 s each on one H100.", "HISS single point with a search for lower states in our DFT code, 6 runs (261 to 263 atoms): 72 to 85 s each on one H100.", "RPBE single point with a search for lower states in our DFT code, 6 runs (261 to 263 atoms): 112 to 272 s each on 32 vCPUs (AMD EPYC, Intel Xeon).", "r²SCAN+rVV10 single point with a search for lower states in our DFT code, 6 runs (261 to 263 atoms): 116 to 424 s each on 32 vCPUs (AMD EPYC, AMD EPYC 9755, Intel Xeon).", "LC-ωPBE single point with a search for lower states in our DFT code, 6 runs (261 to 263 atoms): 123 to 153 s each on one H100.", "r²SCAN displacements of hydrogen in our DFT code, 3 runs (263 atoms): 276 to 332 s each on 32 vCPUs (AMD EPYC)."]}